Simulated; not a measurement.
{"formula": "Rb3ZnMn2F9", "space_group": "P-3m1", "property": "electric field gradients and quadrupole couplings", "method": {"name": "r²SCAN+U (U = 1.7 eV on Mn)", "program": "dft", "known_error": "In our tests on 74 crystals, none a known magnet or with a U, 83 quadrupole couplings lay typically 10% from the measured ones, but small ones can be far off, and in four salts with nearly degenerate d orbitals Fe's Mössbauer splittings were mostly 1.6 to 3 times too large."}, "notes": ["The gradients are for atoms at rest. Vzz is the tensor's principal value of largest size. A coupling is the size of eQVzz/h, for the isotope's tabulated quadrupole moment Q (Stone, IAEA, INDC(NDS)-0833, 2021). A site's number counts its element's sites in the structure's order.", "The gradients are those of the magnetic state, whose order, uneven filling of the orbitals or slight distortion can give a site a gradient or an asymmetry that the structure's symmetry forbids. Where it makes a site's atoms differ, the largest is given. An NQR line leaves out the hyperfine field of that order, which would split it.", "The remaining notes are on the crystal's structure and ground state.", "In our tests on five chlorides and bromides, the gap in r²SCAN with a U was up to 1.5 eV too narrow. We have tested no fluoride, whose gap may be several eV too narrow.", "r²SCAN+U can choose the wrong magnetic order, or give one to a crystal that really has none."], "values": {"sites": {"Rb1": {"Vzz_1e21_V_per_m2": -0.51, "asymmetry": 0.0, "isotope": "87Rb", "quadrupole_coupling_size_MHz": 1.66, "highest_NQR_line_MHz": 0.83}, "Rb2": {"Vzz_1e21_V_per_m2": 0.29, "asymmetry": 0.0, "isotope": "87Rb", "quadrupole_coupling_size_MHz": 0.925, "highest_NQR_line_MHz": 0.463}, "Zn": {"Vzz_1e21_V_per_m2": 0.126, "asymmetry": 0.0, "isotope": "67Zn", "quadrupole_coupling_size_MHz": 0.372, "highest_NQR_line_MHz": 0.112}, "Mn": {"Vzz_1e21_V_per_m2": -0.074, "asymmetry": 0.0, "Vzz_axis": "along c", "isotope": "55Mn", "quadrupole_coupling_size_MHz": 0.593, "highest_NQR_line_MHz": 0.178}, "F1": {"Vzz_1e21_V_per_m2": 6.57, "asymmetry": 0.01}, "F2": {"Vzz_1e21_V_per_m2": 8.15, "asymmetry": 0.0}}}, "structure": {"cell": {"a": 5.932, "c": 7.269}, "sites": [["Rb", "1a", 0, 0, 0], ["Rb", "2d", "1/3", "2/3", 0.3339], ["Zn", "1b", 0, 0, 0.5], ["Mn", "2d", "1/3", "2/3", 0.8287], ["F", "3e", 0.5, 0, 0], ["F", "6i", 0.1631, 0.8369, 0.662]], "relaxed_in": "r²SCAN+U (U = 1.7 eV on Mn)", "starting_structure": "a calculated one from the Alexandria database"}, "ground_state": {"method": "r²SCAN+U", "program": "dft", "energy_above_hull_meV_per_atom": 0, "magnetic_order": "antiferromagnetic"}, "notes_on_the_results": {"notes": ["By Löwdin's projections, Mn's d orbitals hold 5.20 electrons, and dxy + dx²−y² − (dxz + dyz)/2 − dz² is 0.00, with z along the axis of Vzz. These counts move charge from anions to cations, so they compare only between sites with like neighbours, and to about 0.03 electron. A positive imbalance makes Vzz more positive, but uneven p orbitals, which aren't counted, often outweigh it."]}, "run_times": {"this_property": ["r²SCAN+U single point with electric field gradients (15 atoms, 240 k-points, spin-polarised): 24 s on 16 vCPUs (Intel Xeon).", "r²SCAN+U single point (15 atoms, 240 k-points, spin-polarised): 25 s on 16 vCPUs (Intel Xeon).", "Together these used 13 vCPU-minutes."]}}